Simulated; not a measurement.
{"formula": "Cs(NH3)2Cl", "space_group": "C2/c", "property": "relaxed structure and formation energy", "method": {"name": "r²SCAN+rVV10", "program": "dft", "known_error": "On layered crystals in our tests, it missed measured formation enthalpies by 0.08 eV per atom and volumes by 1.9% on average. Its competing phases and elements may have used any of our builds. Put on one zero, their energies agreed within 0.13 meV per atom in nine of ten, but about one magnetic run in fifty ended in another state."}, "notes": ["A learned potential took the relaxation's first steps, and DFT finished it. No distortion of lower symmetry was looked for, except any that an order of spins or orbitals brings, so the crystal may be unstable against one.", "The hull is built from a list of measured and predicted phases of these elements, in the same method. Most of those were relaxed by a learned potential and then loosely by DFT, which in a few left the potential's cell as it was.", "The formation energy leaves out zero-point energy, which matters with so much hydrogen, and in our tests those of compounds rich in N–H bonds lay 0.06 to 0.19 eV per atom below their measured enthalpies.", "A label such as H1 counts that element's sites, in the structure's order.", "The formation energy is relative to bcc Cs, N₂ molecules, H₂ molecules and Cl₂ molecules.", "Our list of phases has no other structure of this formula, so none was compared.", "The gap in r²SCAN+rVV10 is typically 20 to 30% too narrow, by our tests."], "structure": {"cell": {"a": 6.958, "b": 12.644, "c": 6.49, "beta": 113.22}, "sites": [["Cs", "4e", 0, 0.2114, 0.25], ["N", "8f", 0.2405, 0.0673, 0.7087], ["H", "8f", 0.0865, 0.0502, 0.6612], ["H", "8f", 0.1834, 0.503, 0.2795], ["H", "8f", 0.21, 0.4041, 0.1315], ["Cl", "4e", 0, 0.6735, 0.25]], "relaxed_in": "r²SCAN+rVV10", "before_relaxation": {"source": "a calculated one from the Alexandria database", "space_group": "C2/c", "cell": {"a": 7.155, "b": 13.361, "c": 6.653, "beta": 113.18}, "sites": [["Cs", "4e", 0, 0.214, 0.25], ["N", "8f", 0.243, 0.0739, 0.7127], ["H", "8f", 0.0933, 0.0569, 0.6726], ["H", "8f", 0.1846, 0.4925, 0.2885], ["H", "8f", 0.2003, 0.4032, 0.1264], ["Cl", "4e", 0, 0.6593, 0.25]]}}, "values": {"formation_energy_eV_per_atom": -0.733, "energy_above_hull_meV_per_atom": 27, "cohesive_energy_eV_per_atom": 3.3, "band_gap_eV": 4.98, "gap_is_direct": true, "least_direct_gap_eV": 4.98, "density_g_per_cm3": 2.56, "volume_Å3_per_atom": 13.12, "magnetic_order": "none", "dimensions_of_bonding": 2, "is_polar": false, "nearest_neighbours_Å": {"N–H": 1.02, "H–Cl": 2.47, "Cs–N": 3.28}, "neighbours": {"Cs": "6 N (2 at 3.28, 2 at 3.33 and 2 at 3.96 Å) and 4 Cl (2 at 3.51 and 2 at 3.56 Å)", "N": "3 H at 1.02 Å and 3 Cs (1 at 3.28, 1 at 3.33 and 1 at 3.96 Å, the nearest two 71° apart)", "H1": "1 N at 1.02 Å, facing 1 N at 2.73 Å (N–H···N 143°)", "H2": "1 N at 1.02 Å, facing 1 Cl at 2.47 Å (N–H···Cl 180°)", "H3": "1 N at 1.02 Å, facing 1 Cl at 2.52 Å (N–H···Cl 165°)", "Cl": "4 H (2 at 2.47 and 2 at 2.52 Å) (bonded to other atoms) and 4 Cs (2 at 3.51 and 2 at 3.56 Å)"}, "shortest_distances_of_other_pairs_Å": {"Cs–Cs": 3.83}, "lowest_mixture_of_other_formulas": [{"formula": "NH3", "space_group": "P2_13", "share_of_atoms": 0.8, "formation_energy_eV_per_atom": -0.365, "structure_is_from": "the Materials Project"}, {"formula": "CsCl", "space_group": "Pm-3m", "share_of_atoms": 0.2, "formation_energy_eV_per_atom": -2.341, "structure_is_from": "the Materials Project"}], "energy_above_that_mixture_meV_per_atom": 27}, "notes_on_the_results": {"notes": ["The strongest bonds, judged by their lengths, form layers, and the shortest contact between those is H–H at 2.33 Å. Between atoms other than H it is N–Cl at 3.50 Å.", "No moments survive from a start with parallel spins.", "The band gap is direct, at Γ."]}, "run_times": {"relaxation_and_ground_state": ["The learned potential PET-MAD, first guess at the structure, which DFT may not use (20 atoms): 16 s on 4 vCPUs (AMD EPYC).", "r²SCAN+rVV10 single point (20 atoms, 36 k-points, spin-polarised): 5 s on 16 vCPUs (Intel Xeon).", "r²SCAN+rVV10 relaxation, 2 runs (20 atoms): 8 s (135 k-points, 2 steps) and 13 s (36 k-points, 8 steps) on 16 vCPUs (Intel Xeon).", "r²SCAN+rVV10 single point with band energies (20 atoms, 36 k-points, bands at 97 k-points): 8 s on 16 vCPUs (Intel Xeon).", "r²SCAN+rVV10 single point with band energies (20 atoms, 36 k-points, bands at 6 k-points): 5 s on 4 vCPUs (AMD EPYC).", "Together these used 10 vCPU-minutes."]}}